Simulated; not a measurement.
{"formula": "PaPt3", "space_group": "P6_3/mmc", "property": "plasma frequency and Fermi velocity", "method": {"name": "r²SCAN", "program": "The DFT code and BoltzTraP2 26.3.1", "known_error": "In our tests on 28 metals, its plasma frequencies missed the measured ones by 13% in the median and were mostly too high, most of all in the magnets Fe and FeSn, at 1.7 and 2.6 times the measured."}, "notes": ["BoltzTraP2 interpolated the bands from 133 irreducible k-points. The sums over the Fermi surface are at 300 K, without spin–orbit coupling. The plasma frequency is Drude's, unscreened. All electrons are taken to have one mean free path λ, which isn't calculated. Correlations that make electrons heavier are left out.", "In reality an actinide's 5f bands are much changed by spin–orbit coupling and by correlation, which are left out, so these figures are only a rough guide wherever those bands reach the Fermi level.", "The remaining notes are on the crystal's structure and ground state.", "Few compounds of Pa have been made, so a missing competing phase is likelier than usual.", "DFT can miss strong correlation in the 5f bands of protactinium, so the real states at the Fermi level may be quite different."], "caution": "The crystal's structure or ground state is in some doubt; see the notes after the results.", "values": {"plasma_frequency_eV": 3.35, "rms_fermi_velocity_1e5_m_per_s": 4.22, "resistivity_times_mean_free_path_1e-16_ohm_m2": 19.6, "lowest_plasma_frequency_eV": 2.76, "highest_plasma_frequency_eV": 3.61, "resistivity_times_mean_free_path_along_best_axis_1e-16_ohm_m2": 16.7, "resistivity_times_mean_free_path_along_worst_axis_1e-16_ohm_m2": 30.0}, "structure": {"cell": {"a": 5.716, "c": 5.084}, "sites": [["Pa", "2c", "1/3", "2/3", 0.25], ["Pt", "6h", 0.8347, 0.6694, 0.25]], "relaxed_in": "r²SCAN", "starting_structure": "a calculated one from the Materials Project"}, "ground_state": {"method": "r²SCAN", "program": "dft", "energy_above_hull_meV_per_atom": 0, "magnetic_order": "none"}, "notes_on_the_results": {"notes": ["The plasma frequency is 3.61 eV in the ab plane and 2.76 along c, with a root mean square of 3.35. On their own k-mesh, these sums have 0.43 states per eV and atom at the Fermi level.", "The resistivity times λ is 16.7 × 10⁻¹⁶ Ω m² in the ab plane and 30.0 along c, with a harmonic mean of 19.6.", "The remaining notes are on the crystal's structure and ground state.", "Only estimates put some other structures of this formula higher, so one may still be lower. They rest on stored DFT results in the DFT code's r²SCAN."]}, "run_times": {"this_property": ["r²SCAN single point with band energies, 2 runs (8 atoms, 392 k-points): 25 s (bands at 50 k-points) and 34 s (bands at 133 k-points) on 4 vCPUs (AMD EPYC).", "r²SCAN single point with band energies (8 atoms, 392 k-points, bands at 320 k-points): 16 s on 16 vCPUs (AMD EPYC).", "BoltzTraP2, band interpolation and Boltzmann transport, 2 runs (8 atoms): 4 s (4 bands, 50 irreducible k-points) and 4 s (5 bands, 133 irreducible k-points) on 4 vCPUs (AMD EPYC).", "Together these used 8.7 vCPU-minutes."]}}